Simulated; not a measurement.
{"material": "amorphous SiO₂/largely crystalline HfO₂ with an oxide layer of Th, at 10.9×10¹⁴ cations/cm²", "family": "thinner and thicker dipole layers between amorphous silica and largely crystalline hafnia", "design": {"dopant": "Th", "codopant": null, "share": 50, "cations": 12}, "added_cations_1e14_per_cm2": {"Th": 10.88}, "method": "Learned potentials made this structure. NEP89 quenched the two films, and PET-MAD relaxed them, and then, with every mass set to 25 u, melted the middle of the stack at 5000 K, held it at 3200 K for 4.5 ps, cooled it to 1400 K in 9 ps and then to 100 K, and relaxed it. r²SCAN at 500 eV (PAW, Γ point, dipole correction) then relaxed it for up to 12 steps, towards 0.12 eV/Å. Atoms tagged 0 stayed where the potentials put them, and those tagged 2 moved as one body. The undoped stacks' and crystalline oxides' values were calculated beforehand in the DFT code, with the same PAW files. A threshold shift is the vacuum step of a blank, which is the same stack with a layer of HfO₂, less this stack's. The blank's layer has as many cations as this one. What HSE06 adds to the blank is taken from a blank with eight. No cell was tested for whether bonds still join the silica to the hafnia.", "check_against_measurements": "At this dose the method failed its check. With La, Al and Y, mean shifts from the blank were 0.37 V off, where predicting no shift gives 0.29, though the three came out in the measured order. From the stack with no layer, which wasn't the check's zero, they were 0.20 V off. The measured values were interpolated or scaled from other doses, and the other elements and quantities are unchecked at this one. No measured shift was compared for Th.", "limits": "There is no silicon channel, gate metal or fixed charge, and the layer was put at the interface by hand. The potentials have no explicit long-range electrostatics. PET-MAD's energies favour large dipoles more than r²SCAN's do, so it probably exaggerates differences between layers. The slab's free faces can set its gap. The melt's height is fixed by an assumed volume for each oxide, which the added thickness mostly repeats.", "note": "This is one small glass. Its step scatters from glass to glass by 0.6 to 1.2 V, depending on the layer, so only the mean of many is a prediction. A state's shares are as the DFT code divides it among the atoms, and another division would give other shares.", "zero_of_the_shifts": "The blank only adds HfO₂ to HfO₂, which should shift nothing, yet its vacuum step lies 0.41 ± 0.05 V from that of the stack with no layer, for an unknown cause. So the zero of these shifts is unsure by about that much, and those from the blank were mostly more negative than the measured ones.", "threshold_shift_of_all_cells_V": {"mean": -0.515, "standard_error": 0.069, "cells": 127, "mean_from_the_stack_with_no_layer": -0.105}, "r2SCAN": {"vacuum_step_hafnia_less_silica_eV": -1.849, "slab_gap_eV": 4.315, "highest_filled_state_shares": {"Si": 0.01, "O": 0.92, "Hf": 0.0, "Th": 0.06}, "lowest_empty_state_shares": {"Si": 0.0, "O": 0.42, "Hf": 0.54, "Th": 0.04}, "threshold_shift_V": 0.345, "largest_force_left_eV_per_angstrom": 0.104, "dopants": {"Th": {"effective_coordination_number": 5.73, "oxygen_bond_angstrom": 2.335, "share_of_its_oxygens_on_Si": 0.26, "share_of_its_oxygens_on_Hf": 0.59}}, "Si_O_Si_bridges": 42, "oxygens_on_one_Si": 12, "O_O_bonds": 0}, "structure_from_the_learned_potentials": {"cell_angstrom": [10.5, 10.5, 31.0], "elements": "Si O Si O O O O O O Si O O Si O O O Si O O O Si O O O Si O O O O O Si O Si Si Si Si Si Si O O O O O Si Si O O O Si O O Si O Si Si O O Si O Si O O O O Si O O O O O Si O O Hf O O O O O O O O Hf Hf O Hf O O Hf O O O O O O O O O Hf Hf Hf Hf Hf Hf Hf O Hf O O O O O Hf Hf Hf Hf O O O Hf O O O Hf O O O Hf O O O O O Hf Hf O O O O Hf O Hf O O O O O O Th O Th O O Th O Th O O O O Th Th Th O O O O O Th Th O Th O O Th O Th O O O", "tags": "001010011000010001111111000001010000111000110110110101100110010001101110211221221112112121212112221212111221111211212211222211222212122112121221111111111111111111111111111111111111", "positions_angstrom": [[4.132, 8.754, 5.815], [2.688, 8.373, 5.113], [0.614, 9.911, 12.282], [7.721, 10.191, 6.176], [10.286, 10.301, 19.81], [3.812, 10.216, 6.423], [1.936, 1.716, 5.933], [4.026, 3.354, 9.936], [0.518, 8.475, 11.51], [5.612, 3.394, 6.527], [0.353, 2.418, 8.023], [10.269, 0.332, 6.529], [8.254, 7.881, 8.35], [9.519, 2.82, 10.203], [8.756, 3.938, 7.785], [3.432, 5.638, 8.233], [9.342, 2.672, 8.617], [1.67, 2.573, 10.324], [1.992, 6.447, 12.615], [6.521, 3.572, 10.696], [0.936, 6.887, 11.468], [5.703, 5.672, 9.397], [4.522, 3.346, 15.4], [1.416, 6.516, 9.944], [0.407, 1.832, 6.485], [3.043, 1.366, 8.203], [9.001, 9.326, 8.333], [4.945, 4.82, 6.104], [0.233, 7.231, 5.435], [7.804, 9.484, 11.566], [9.237, 6.753, 5.873], [3.728, 7.64, 9.669], [8.638, 3.799, 6.159], [2.546, 6.866, 8.858], [3.883, 5.871, 6.678], [1.753, 7.31, 5.96], [7.444, 7.945, 11.302], [6.039, 3.054, 14.905], [3.613, 0.939, 10.824], [9.83, 2.774, 5.658], [2.514, 5.866, 5.783], [5.71, 3.415, 8.131], [0.223, 3.418, 12.408], [0.29, 2.371, 11.138], [7.04, 8.724, 5.957], [2.222, 10.061, 12.603], [0.182, 0.788, 11.492], [8.46, 1.379, 8.139], [5.459, 4.062, 9.572], [6.575, 1.543, 14.98], [4.424, 7.41, 6.703], [9.823, 4.781, 12.766], [5.634, 8.903, 5.153], [4.898, 6.734, 10.361], [7.126, 3.344, 12.166], [9.16, 6.843, 7.496], [8.917, 5.226, 5.445], [3.092, 2.032, 9.732], [8.099, 7.417, 9.887], [3.354, 1.25, 6.634], [6.888, 8.104, 7.479], [7.727, 7.152, 12.697], [7.098, 3.296, 5.862], [4.581, 2.198, 6.123], [8.854, 0.055, 7.289], [4.652, 10.425, 13.144], [3.036, 2.124, 13.203], [1.863, 7.658, 7.58], [5.834, 7.815, 11.072], [4.3, 5.648, 11.398], [3.419, 0.721, 12.437], [8.114, 7.74, 5.21], [9.102, 1.482, 25.832], [6.725, 8.413, 20.538], [0.041, 4.907, 21.584], [6.293, 1.48, 25.883], [9.103, 4.985, 25.83], [5.346, 3.69, 20.536], [1.363, 3.231, 24.071], [3.858, 8.481, 25.834], [2.622, 8.464, 22.203], [0.308, 1.977, 16.754], [0.84, 5.794, 15.819], [10.397, 10.229, 25.459], [9.719, 5.406, 17.01], [3.713, 3.114, 21.69], [3.853, 1.487, 25.828], [3.148, 5.002, 22.264], [7.73, 1.482, 24.36], [2.707, 10.41, 20.043], [3.894, 6.73, 23.874], [1.946, 5.456, 17.739], [9.109, 8.483, 25.833], [10.402, 3.535, 19.005], [4.971, 1.331, 21.563], [3.85, 4.985, 25.834], [6.292, 4.98, 25.884], [3.888, 3.238, 23.874], [9.341, 3.215, 21.804], [5.147, 6.731, 25.459], [6.878, 4.979, 20.361], [2.482, 4.982, 24.358], [8.645, 6.842, 18.102], [9.425, 6.729, 21.748], [3.8, 6.875, 21.723], [6.613, 3.232, 24.07], [10.4, 6.731, 25.455], [4.592, 9.983, 16.349], [3.325, 8.262, 18.403], [8.105, 3.308, 20.183], [10.46, 1.643, 21.448], [9.139, 3.23, 23.876], [1.142, 4.969, 19.682], [3.656, 10.275, 18.087], [7.73, 4.982, 24.359], [3.692, 10.285, 21.784], [9.142, 10.23, 23.875], [1.043, 4.982, 25.881], [7.911, 8.35, 22.242], [9.372, 10.332, 21.655], [1.043, 1.48, 25.887], [6.299, 8.483, 25.885], [6.616, 10.23, 24.067], [5.142, 3.232, 25.457], [5.35, 6.471, 20.343], [7.789, 10.113, 20.401], [6.618, 6.733, 24.073], [5.15, 10.23, 25.458], [1.366, 10.232, 24.071], [3.893, 10.228, 23.876], [10.407, 8.469, 21.628], [9.143, 6.733, 23.873], [2.374, 3.38, 20.181], [2.485, 8.483, 24.36], [2.479, 1.482, 24.36], [2.597, 1.493, 22.298], [10.315, 6.544, 19.638], [1.369, 6.733, 24.065], [7.341, 5.091, 18.39], [10.393, 3.23, 25.46], [5.044, 8.721, 21.558], [7.734, 8.482, 24.361], [1.049, 8.48, 25.882], [7.533, 1.579, 17.922], [1.52, 10.086, 17.811], [2.572, 6.476, 20.155], [5.442, 10.319, 18.992], [7.912, 7.4, 16.261], [6.814, 9.624, 16.837], [10.022, 8.292, 17.725], [4.098, 6.298, 18.101], [2.264, 0.02, 15.212], [10.164, 9.895, 13.598], [3.893, 8.75, 14.555], [10.142, 5.931, 11.682], [1.072, 1.57, 19.13], [4.979, 7.156, 16.434], [10.062, 5.304, 14.279], [8.244, 4.426, 12.615], [7.108, 4.096, 15.608], [8.692, 3.308, 17.3], [6.623, 1.528, 20.074], [0.266, 9.636, 15.922], [7.908, 5.002, 22.191], [8.006, 6.77, 20.29], [5.917, 3.643, 13.296], [1.537, 7.635, 15.522], [8.0, 1.516, 22.206], [3.457, 4.762, 13.123], [6.835, 6.462, 14.595], [8.586, 10.247, 15.701], [1.099, 8.503, 19.493], [7.693, 1.878, 12.372], [4.612, 6.507, 13.985], [2.495, 2.201, 15.647], [3.107, 1.718, 17.793], [7.614, 10.5, 13.479], [7.003, 8.127, 18.528], [6.27, 8.821, 14.615], [2.059, 4.436, 15.03]]}, "structure_after_r2SCAN": {"cell_angstrom": [10.5, 10.5, 31.0], "elements": "Si O Si O O O O O O Si O O Si O O O Si O O O Si O O O Si O O O O O Si O Si Si Si Si Si Si O O O O O Si Si O O O Si O O Si O Si Si O O Si O Si O O O O Si O O O O O Si O O Hf O O O O O O O O Hf Hf O Hf O O Hf O O O O O O O O O Hf Hf Hf Hf Hf Hf Hf O Hf O O O O O Hf Hf Hf Hf O O O Hf O O O Hf O O O Hf O O O O O Hf Hf O O O O Hf O Hf O O O O O O Th O Th O O Th O Th O O O O Th Th Th O O O O O Th Th O Th O O Th O Th O O O", "tags": "001010011000010001111111000001010000111000110110110101100110010001101110211221221112112121212112221212111221111211212211222211222212122112121221111111111111111111111111111111111111", "positions_angstrom": [[4.132, 8.754, 5.815], [2.688, 8.373, 5.113], [0.529, 9.843, 12.161], [7.721, 10.191, 6.176], [10.131, 10.289, 19.692], [3.812, 10.216, 6.423], [1.936, 1.716, 5.933], [3.999, 3.311, 9.923], [0.424, 8.412, 11.391], [5.612, 3.394, 6.527], [0.353, 2.418, 8.023], [10.269, 0.332, 6.529], [8.254, 7.881, 8.35], [9.487, 2.836, 10.198], [8.756, 3.938, 7.785], [3.432, 5.638, 8.233], [9.342, 2.672, 8.617], [1.639, 2.548, 10.362], [1.964, 6.478, 12.598], [6.484, 3.496, 10.683], [0.901, 6.84, 11.43], [5.713, 5.633, 9.397], [4.437, 3.202, 15.368], [1.42, 6.468, 9.925], [0.407, 1.832, 6.485], [3.043, 1.366, 8.203], [9.001, 9.326, 8.333], [4.945, 4.82, 6.104], [0.233, 7.231, 5.435], [7.572, 9.586, 11.326], [9.237, 6.753, 5.873], [3.741, 7.643, 9.658], [8.638, 3.799, 6.159], [2.546, 6.866, 8.858], [3.883, 5.871, 6.678], [1.753, 7.31, 5.96], [7.417, 7.993, 11.238], [5.944, 2.897, 14.848], [3.573, 0.878, 10.783], [9.83, 2.774, 5.658], [2.514, 5.866, 5.783], [5.71, 3.415, 8.131], [0.096, 3.327, 12.434], [0.23, 2.324, 11.125], [7.04, 8.724, 5.957], [2.118, 9.998, 12.496], [0.087, 0.727, 11.396], [8.46, 1.379, 8.139], [5.428, 4.027, 9.572], [6.42, 1.361, 14.911], [4.424, 7.41, 6.703], [9.732, 4.724, 12.727], [5.634, 8.903, 5.153], [4.865, 6.668, 10.34], [7.077, 3.294, 12.154], [9.16, 6.843, 7.496], [8.917, 5.226, 5.445], [3.056, 2.007, 9.729], [8.081, 7.395, 9.873], [3.354, 1.25, 6.634], [6.888, 8.104, 7.479], [7.903, 7.411, 12.682], [7.098, 3.296, 5.862], [4.581, 2.198, 6.123], [8.854, 0.055, 7.289], [4.545, 10.325, 13.086], [2.932, 2.025, 13.154], [1.863, 7.658, 7.58], [5.825, 7.635, 11.172], [4.155, 5.559, 11.268], [3.331, 0.63, 12.378], [8.114, 7.74, 5.21], [8.851, 1.447, 25.643], [6.46, 8.419, 20.298], [-0.191, 4.887, 21.516], [6.042, 1.445, 25.693], [8.852, 4.95, 25.64], [5.105, 3.647, 20.342], [1.112, 3.196, 23.881], [3.607, 8.446, 25.644], [2.377, 8.435, 22.015], [0.208, 2.139, 16.743], [0.726, 5.63, 15.792], [10.146, 10.194, 25.27], [9.57, 5.279, 16.98], [3.501, 3.076, 21.533], [3.602, 1.452, 25.639], [2.908, 4.964, 22.089], [7.479, 1.447, 24.17], [2.499, 10.323, 19.895], [3.643, 6.695, 23.684], [1.753, 5.321, 17.679], [8.858, 8.448, 25.643], [10.162, 3.442, 19.113], [4.761, 1.307, 21.472], [3.599, 4.95, 25.644], [6.041, 4.945, 25.694], [3.637, 3.203, 23.684], [9.118, 3.188, 21.575], [4.896, 6.696, 25.27], [6.635, 4.961, 20.168], [2.23, 4.947, 24.168], [8.458, 6.794, 17.956], [9.151, 6.702, 21.573], [3.572, 6.852, 21.554], [6.362, 3.197, 23.88], [10.149, 6.696, 25.265], [4.533, 9.908, 16.291], [3.074, 8.157, 18.21], [7.823, 3.273, 19.97], [10.221, 1.595, 21.378], [8.888, 3.195, 23.686], [0.93, 4.924, 19.634], [3.466, 10.14, 17.953], [7.479, 4.947, 24.169], [3.505, 10.237, 21.612], [8.891, 10.195, 23.686], [0.792, 4.947, 25.691], [7.635, 8.329, 22.051], [9.137, 10.293, 21.482], [0.792, 1.445, 25.697], [6.048, 8.448, 25.695], [6.365, 10.195, 23.878], [4.891, 3.197, 25.268], [5.106, 6.443, 20.151], [7.592, 10.084, 20.192], [6.367, 6.698, 23.883], [4.899, 10.195, 25.268], [1.115, 10.197, 23.881], [3.642, 10.193, 23.687], [10.15, 8.43, 21.484], [8.892, 6.698, 23.683], [2.191, 3.331, 20.024], [2.234, 8.448, 24.17], [2.228, 1.447, 24.17], [2.368, 1.447, 22.102], [10.087, 6.484, 19.544], [1.118, 6.698, 23.876], [7.102, 5.077, 18.207], [10.142, 3.195, 25.27], [4.817, 8.648, 21.432], [7.483, 8.447, 24.171], [0.798, 8.445, 25.693], [7.284, 1.448, 17.813], [1.321, 10.031, 17.688], [2.328, 6.454, 20.028], [5.208, 10.14, 19.026], [7.915, 7.307, 16.074], [6.757, 9.797, 16.758], [9.873, 8.221, 17.65], [3.929, 6.208, 17.933], [2.149, -0.124, 15.162], [10.07, 9.791, 13.466], [3.905, 8.605, 14.478], [10.14, 5.835, 11.64], [0.942, 1.529, 19.036], [4.742, 7.028, 16.236], [9.915, 5.228, 14.25], [8.108, 4.499, 12.567], [7.056, 3.907, 15.52], [8.561, 3.257, 17.261], [6.366, 1.492, 19.955], [0.169, 9.397, 15.783], [7.65, 4.966, 21.999], [7.741, 6.759, 20.105], [5.825, 3.506, 13.249], [1.396, 7.444, 15.453], [7.735, 1.495, 22.009], [3.399, 4.722, 13.062], [6.888, 6.415, 14.416], [8.558, 10.224, 15.576], [0.905, 8.445, 19.417], [7.757, 1.891, 12.414], [4.693, 6.397, 13.794], [2.376, 2.087, 15.535], [2.98, 1.608, 17.69], [7.58, 10.398, 13.349], [6.829, 8.111, 18.295], [6.213, 8.76, 14.544], [1.992, 4.361, 14.939]]}, "run_times": ["melt and quench of 2 cells with the learned potential PET-MAD, 64 runs (180 atoms): 2,198 to 5,347 s each on 4 vCPUs (AMD EPYC, Intel Xeon).", "r²SCAN relaxation, 127 runs (180 atoms): 214 to 1,680 s each on 16 vCPUs (AMD EPYC, Intel Xeon).", "HSE06 single point, 4 runs (180 atoms): 546 to 1,137 s each on 16 vCPUs (AMD EPYC, Intel Xeon)."]}